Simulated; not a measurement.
{"material": "amorphous Nd₀.₇Y₀.₃O₁.₅ on 4H-SiC", "family": "amorphous insulators on GaN and silicon carbide", "design": {"channel": "4H-SiC", "host": "Nd", "guest": "Y", "share": 0.3, "nitrogen": 0}, "what": "one cell of amorphous Nd₀.₇Y₀.₃O₁.₅", "formula": "Nd28Y12O60", "method": "Quenched from the melt with the learned potential PET-MAD, which also gave the vibrations, and relaxed with its cell in r²SCAN (our DFT code). The gap with vibrations is from one snapshot, so its difference from the gap at rest is noisy. A gap is at Γ. It passes over one filled level for every 20 anions, and up to as many empty ones that are spread over fewer than ten atoms. The optical permittivity is from r²SCAN in VASP.", "check_against_measurements": {"summary": "Barriers for holes were compared with 18 photoemission values from three groups, mostly of simple oxides on GaN. A change of insulator within one group's values was 0.63 eV off, against 1.03 eV for predicting no change, but among the metal oxides alone it was hardly better than predicting no change. Barriers for electrons failed the same check (1.6 eV off, no better than no change), and oxynitrides, the interface's own dipole and the other properties are unchecked.", "properties": {"barrier for holes": {"bar": "missed, with an error in a change of 0.63 eV, where 0.5 was allowed and predicting no change gives 1.03", "least_change_taken_as_resolved": "0.65 eV"}}, "failed": {"barrier for electrons": "an error in a change of 1.63 eV, against a bar of 0.50 and 1.60 for predicting no change"}}, "known_limit": "Against 12 measured cases on GaN and SiC, ten of this method's conduction edges were within about 0.8 eV, as often high as low. MgO's was about 3 eV too low, and that of an oxide of Al and Ti 1.5 eV too high. So a change in the barrier for electrons between insulators was no better than predicting none. Where our DFT code holds a lanthanide's 4f shell in the core, it uses pslibrary's PAW files with an added f projector. That projector was set by agreement with VASP, so a repeat in VASP isn't wholly independent.", "caveats": ["The learned potential treated Nd as La. DFT has Nd with its 4f shell in the core, so the edges leave out any 4f levels.", "By our own rule, a cell is partly crystallised if its cations' strongest Bragg peak is over half a perfect crystal's. Glassy ones have 0.15 to 0.4 of it, and some lie between.", "The hybrid's gaps of these glasses can miss those of real films by about 2 eV either way. Silica's is 9.9 eV against a measured 8.9 (Afanas'ev and Stesmans, 2000), and MgO's barriers on GaN are 2.3 eV for holes and 0.1 for electrons, against a measured 1.2 and 2.8 (Supardan and colleagues, 2019)."], "quench_ps": 13.8, "partly_crystallised": false, "density_g_cm3": 6.055, "optical_permittivity_zz": 3.963, "gap_ev": {"r2scan": 3.619, "hse06": 4.576, "dielectric_dependent_pbe0": 5.327, "dielectric_dependent_pbe0_with_vibrations": 5.107}, "cations": {"Nd": {"anions_around": 6.25, "median_bond_angstrom": 2.412}, "Y": {"anions_around": 5.667, "median_bond_angstrom": 2.272}}, "largest_force_left_ev_angstrom": 0.059, "structure_from_learned_potential": {"lattice_angstrom": [[12.005, 0.0, 0.0], [0.0, 12.005, 0.0], [0.0, 0.0, 12.005]], "sites_fractional": [["O", 0.6482, 0.9602, 0.3345], ["Y", 0.8663, 0.0452, 0.6384], ["O", 0.549, 0.9356, 0.0982], ["O", 0.4089, 0.3387, 0.0772], ["Nd", 0.7454, 0.5572, 0.2037], ["Y", 0.0026, 0.9802, 0.3249], ["O", 0.6035, 0.3837, 0.8073], ["Nd", 0.7232, 0.3867, 0.9551], ["O", 0.6186, 0.2147, 0.0244], ["O", 0.3365, 0.4143, 0.7683], ["Nd", 0.4246, 0.1722, 0.9675], ["O", 0.3471, 0.098, 0.1357], ["Y", 0.5285, 0.0656, 0.6599], ["O", 0.3411, 0.1152, 0.6405], ["O", 0.1366, 0.6431, 0.4842], ["Nd", 0.0473, 0.796, 0.5763], ["Nd", 0.761, 0.8239, 0.4195], ["Nd", 0.4595, 0.0046, 0.2824], ["O", 0.7085, 0.6333, 0.3716], ["Nd", 0.7131, 0.13, 0.4147], ["O", 0.3828, 0.8896, 0.4506], ["O", 0.9954, 0.4414, 0.5272], ["Y", 0.7238, 0.1051, 0.9171], ["Nd", 0.743, 0.9433, 0.1579], ["O", 0.099, 0.4094, 0.7927], ["O", 0.1353, 0.8755, 0.4088], ["O", 0.5823, 0.2139, 0.564], ["O", 0.0414, 0.3015, 0.3122], ["O", 0.6907, 0.7483, 0.1431], ["Y", 0.4025, 0.7805, 0.606], ["Y", 0.7021, 0.3236, 0.6633], ["O", 0.9828, 0.9378, 0.7354], ["Nd", 0.2043, 0.1908, 0.2523], ["O", 0.8454, 0.1081, 0.2662], ["O", 0.4468, 0.6465, 0.2856], ["O", 0.2817, 0.3681, 0.305], ["O", 0.3609, 0.7871, 0.9892], ["O", 0.7813, 0.9316, 0.9564], ["O", 0.237, 0.21, 0.8766], ["Y", 0.0261, 0.5601, 0.1147], ["Nd", 0.1956, 0.0117, 0.7781], ["Nd", 0.0249, 0.2517, 0.5063], ["Nd", 0.4947, 0.8915, 0.8961], ["O", 0.5889, 0.7128, 0.8387], ["O", 0.5807, 0.7269, 0.5496], ["O", 0.8454, 0.7184, 0.8134], ["Y", 0.5703, 0.3034, 0.1812], ["O", 0.0618, 0.3912, 0.0637], ["Nd", 0.9134, 0.2646, 0.1712], ["Nd", 0.9593, 0.8495, 0.8981], ["O", 0.0585, 0.66, 0.9643], ["O", 0.1033, 0.669, 0.7328], ["O", 0.3424, 0.131, 0.3819], ["O", 0.7993, 0.164, 0.7667], ["O", 0.3469, 0.6666, 0.7504], ["O", 0.3418, 0.0045, 0.9078], ["O", 0.6047, 0.54, 0.0245], ["Nd", 0.2287, 0.5435, 0.6357], ["Nd", 0.9708, 0.2585, 0.8286], ["O", 0.5572, 0.1867, 0.3128], ["O", 0.8729, 0.8571, 0.2669], ["O", 0.3713, 0.6184, 0.5111], ["Nd", 0.4237, 0.2935, 0.4395], ["O", 0.5046, 0.8906, 0.7046], ["O", 0.8376, 0.2112, 0.5445], ["Y", 0.2281, 0.7043, 0.8897], ["O", 0.7, 0.9792, 0.6005], ["Nd", 0.8403, 0.5389, 0.4877], ["Y", 0.2512, 0.0085, 0.4934], ["O", 0.2315, 0.3564, 0.5398], ["Y", 0.2503, 0.268, 0.6977], ["O", 0.2283, 0.8859, 0.6369], ["O", 0.3432, 0.8549, 0.2161], ["O", 0.8528, 0.5466, 0.0201], ["Nd", 0.2689, 0.7368, 0.359], ["O", 0.8439, 0.3992, 0.788], ["O", 0.56, 0.0794, 0.8365], ["Nd", 0.4873, 0.7493, 0.1338], ["O", 0.8607, 0.2204, 0.9855], ["Nd", 0.9662, 0.5593, 0.8141], ["O", 0.9276, 0.5345, 0.2739], ["O", 0.6724, 0.4629, 0.5469], ["O", 0.0802, 0.1683, 0.6842], ["O", 0.9107, 0.952, 0.487], ["O", 0.1147, 0.1066, 0.4128], ["Nd", 0.6899, 0.7881, 0.6839], ["Nd", 0.4723, 0.535, 0.8468], ["Nd", 0.3608, 0.4934, 0.1866], ["Nd", 0.7264, 0.6892, 0.9652], ["O", 0.3153, 0.5549, 0.9759], ["Nd", 0.2429, 0.9427, 0.0756], ["O", 0.146, 0.878, 0.912], ["O", 0.8533, 0.7155, 0.5622], ["O", 0.5135, 0.4246, 0.3163], ["O", 0.1835, 0.5909, 0.2231], ["Y", 0.543, 0.5807, 0.4403], ["Nd", 0.2205, 0.3903, 0.9475], ["O", 0.7428, 0.3637, 0.1731], ["Nd", 0.1178, 0.4742, 0.3712], ["O", 0.0974, 0.0418, 0.1725]]}, "structure_after_r2scan": {"lattice_angstrom": [[11.569, 0.54, -0.252], [0.54, 12.011, -0.151], [-0.252, -0.151, 12.004]], "sites_fractional": [["O", 0.6447, 0.9331, 0.3379], ["Y", 0.8813, 0.0607, 0.6371], ["O", 0.5314, 0.9375, 0.0899], ["O", 0.4338, 0.3203, 0.0762], ["Nd", 0.7608, 0.5523, 0.2059], ["Y", 0.993, 0.9823, 0.3254], ["O", 0.6125, 0.3866, 0.8253], ["Nd", 0.753, 0.4084, 0.9553], ["O", 0.655, 0.1469, 0.0732], ["O", 0.3461, 0.4015, 0.767], ["Nd", 0.4525, 0.1306, 0.0214], ["O", 0.3316, 0.0908, 0.1594], ["Y", 0.5186, 0.0744, 0.6761], ["O", 0.3223, 0.1033, 0.6547], ["O", 0.1352, 0.6382, 0.4821], ["Nd", 0.0497, 0.795, 0.5784], ["Nd", 0.7857, 0.7932, 0.3765], ["Nd", 0.4468, 0.9857, 0.3023], ["O", 0.7244, 0.6057, 0.3845], ["Nd", 0.7015, 0.0965, 0.4348], ["O", 0.3815, 0.8774, 0.4526], ["O", 0.9666, 0.4512, 0.4994], ["Y", 0.7381, 0.1088, 0.9132], ["Nd", 0.7244, 0.9607, 0.1579], ["O", 0.1081, 0.4134, 0.7481], ["O", 0.1284, 0.873, 0.4171], ["O", 0.5606, 0.2145, 0.5714], ["O", 0.0214, 0.3074, 0.2963], ["O", 0.695, 0.7468, 0.1633], ["Y", 0.411, 0.7729, 0.6112], ["Y", 0.6907, 0.318, 0.6672], ["O", 0.9889, 0.9372, 0.729], ["Nd", 0.1952, 0.189, 0.2724], ["O", 0.82, 0.1062, 0.2748], ["O", 0.4493, 0.6338, 0.2761], ["O", 0.2709, 0.3626, 0.2903], ["O", 0.3703, 0.7851, 0.9822], ["O", 0.7857, 0.9311, 0.9637], ["O", 0.19, 0.213, 0.8575], ["Y", 0.0446, 0.5755, 0.1003], ["Nd", 0.1873, 0.0195, 0.7798], ["Nd", 0.9901, 0.2639, 0.4894], ["Nd", 0.4903, 0.8902, 0.8922], ["O", 0.5941, 0.7193, 0.8404], ["O", 0.595, 0.7067, 0.5645], ["O", 0.8453, 0.7181, 0.808], ["Y", 0.5952, 0.2858, 0.1963], ["O", 0.0744, 0.4352, 0.9814], ["Nd", 0.9082, 0.221, 0.1665], ["Nd", 0.9599, 0.8495, 0.8869], ["O", 0.0585, 0.6896, 0.9671], ["O", 0.1049, 0.6694, 0.7341], ["O", 0.3387, 0.1207, 0.4035], ["O", 0.8067, 0.177, 0.7655], ["O", 0.3548, 0.6602, 0.7491], ["O", 0.3322, 0.0154, 0.9223], ["O", 0.6124, 0.5659, 0.025], ["Nd", 0.2379, 0.5439, 0.6329], ["Nd", 0.9885, 0.2742, 0.8221], ["O", 0.5502, 0.1661, 0.3146], ["O", 0.8884, 0.8621, 0.2413], ["O", 0.3731, 0.6213, 0.5056], ["Nd", 0.4215, 0.2895, 0.4337], ["O", 0.505, 0.8988, 0.7027], ["O", 0.8161, 0.2181, 0.5365], ["Y", 0.232, 0.7091, 0.8874], ["O", 0.6984, 0.9988, 0.6221], ["Nd", 0.813, 0.5526, 0.5563], ["Y", 0.2428, 0.0031, 0.5044], ["O", 0.24, 0.365, 0.5271], ["Y", 0.2371, 0.2749, 0.6822], ["O", 0.23, 0.8814, 0.6439], ["O", 0.3317, 0.8498, 0.2164], ["O", 0.86, 0.5593, 0.0113], ["Nd", 0.2673, 0.7298, 0.3583], ["O", 0.849, 0.4238, 0.7741], ["O", 0.5605, 0.0816, 0.8546], ["Nd", 0.49, 0.7408, 0.134], ["O", 0.8719, 0.2351, 0.9758], ["Nd", 0.9854, 0.5562, 0.8284], ["O", 0.9475, 0.5619, 0.2477], ["O", 0.6509, 0.4567, 0.558], ["O", 0.0531, 0.1682, 0.6624], ["O", 0.8856, 0.9629, 0.4729], ["O", 0.1001, 0.11, 0.4165], ["Nd", 0.6997, 0.8083, 0.6789], ["Nd", 0.4869, 0.5453, 0.8593], ["Nd", 0.364, 0.4825, 0.1887], ["Nd", 0.7363, 0.7097, 0.9715], ["O", 0.3243, 0.5523, 0.9814], ["Nd", 0.2349, 0.95, 0.0764], ["O", 0.1469, 0.8878, 0.9118], ["O", 0.8548, 0.7377, 0.5568], ["O", 0.5159, 0.4099, 0.3197], ["O", 0.1921, 0.5914, 0.2266], ["Y", 0.5458, 0.5699, 0.4386], ["Nd", 0.2579, 0.3788, 0.93], ["O", 0.7504, 0.3654, 0.1566], ["Nd", 0.1009, 0.4826, 0.3639], ["O", 0.0705, 0.0668, 0.1698]]}, "run_times": ["r²SCAN and HSE06 on the channel's crystal in our DFT code (8 atoms): 8 s on 16 vCPUs (Intel Xeon).", "melt, quench and vibrations of the glass with PET-MAD, 6 runs (100 atoms): 1,674 to 1,857 s each on 4 vCPUs (AMD EPYC).", "r²SCAN relaxation of the glass in our DFT code, 6 runs (100 atoms): 216 to 1,035 s each on 16 vCPUs (Intel Xeon).", "levels of the glass in our DFT code, once with HSE06 and twice with dielectric-dependent PBE0, 6 runs (100 atoms): 353 to 1,358 s each on 16 vCPUs (Intel Xeon).", "melt and quench of the insulator on the channel with PET-MAD, 10 runs (270 atoms): 1,074 to 1,555 s each on 16 vCPUs (AMD EPYC).", "r²SCAN relaxation of the stack in our DFT code, 10 runs (366 atoms): 333 to 855 s each on 16 vCPUs (Intel Xeon)."]}